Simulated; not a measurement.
{"formula": "BaNiGe3", "space_group": "I4mm", "property": "electric field gradients and quadrupole couplings", "method": {"name": "r²SCAN", "program": "our DFT code", "known_error": "In our tests on 74 crystals, 83 quadrupole couplings of various elements lay typically 10% from the measured ones, and within 25% four times in five, though small ones can be far off."}, "notes": ["The gradients are for atoms at rest. Vzz is the tensor's principal value of largest size. A coupling is the size of eQVzz/h, for the isotope's tabulated quadrupole moment Q (Stone, IAEA, INDC(NDS)-0833, 2021). A site's number counts its element's sites in the structure's order.", "The gradient at Ni is less sure than the known error says. In our repeats of gradients over 0.3 × 10²¹ V/m² that passed our other checks, our DFT code's and VASP's sizes differed by over a quarter at 17 of 48 sites of Ni and 12 of 44 of Ir, against 4% of all others."], "caution": "Some of these results are doubtful; see the notes after them.", "structure": {"cell": {"a": 4.47, "c": 10.144}, "sites": [["Ba", "2a", 0, 0, 0], ["Ni", "2a", 0, 0, 0.3473], ["Ge", "2a", 0, 0, 0.5929], ["Ge", "4b", 0, 0.5, 0.2506]], "relaxed_in": "r²SCAN", "starting_structure": "a calculated one, made by putting other elements into a structure from the Materials Project or the Crystallography Open Database and relaxing it with the learned potential PET-OMat"}, "values": {"sites": {"Ba": {"Vzz_1e21_V_per_m2": 2.09, "asymmetry": 0.0, "Vzz_axis": "along c (towards a neighbouring Ni)", "isotope": "137Ba", "quadrupole_coupling_size_MHz": 11.9, "highest_NQR_line_MHz": 5.95}, "Ni": {"Vzz_1e21_V_per_m2": -2.0, "asymmetry": 0.0, "isotope": "61Ni", "quadrupole_coupling_size_MHz": 7.84, "highest_NQR_line_MHz": 3.92}, "Ge1": {"Vzz_1e21_V_per_m2": -5.42, "asymmetry": 0.0, "isotope": "73Ge", "quadrupole_coupling_size_MHz": 25.7, "highest_NQR_line_MHz": 4.28}, "Ge2": {"Vzz_1e21_V_per_m2": 13.3, "asymmetry": 0.13, "isotope": "73Ge", "quadrupole_coupling_size_MHz": 63.0, "highest_NQR_line_MHz": 10.5}}}, "ground_state": {"method": "r²SCAN", "program": "our DFT code", "energy_above_hull_meV_per_atom": 42, "magnetic_order": "none"}, "notes_on_the_results": {"notes": ["At Ni, Ge1 and Ge2, a coarser mesh of k-points may change the gradient by up to a quarter, or by 0.04 × 10²¹ V/m² where it is small."]}, "run_times": {"this_property": ["Our DFT code, r²SCAN single point with electric field gradients, 2 runs (5 atoms): 18 s (2,025 k-points) and 25 s (3,888 k-points) on 4 vCPUs (AMD EPYC)."]}}